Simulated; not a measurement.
{"formula": "Fe5Ge3", "space_group": "C2/c", "property": "magnetic ground state among collinear orders", "method": {"name": "r²SCAN", "program": "dft", "known_error": "On metals of V to Ni other than oxides and halides in our tests, it told rightly whether a magnet has a net moment or is an antiferromagnet in 82 of 96, made strong magnets' net moments 14% too large on average, and gave moments to 13 of 22 that have no magnetic order. Its competing phases and elements may have used one too. Put on one zero, their energies agreed within 0.13 meV per atom in nine of ten, but about one magnetic run in fifty ended in another state."}, "notes": ["The moments are spins alone, and a site's is that within a sphere whose radius is about 0.4 of its atom's shortest bond.", "A label such as Fe1 counts that element's sites, in the structure's order.", "Moments that are too large can reverse the polarisation's sign, as they do in iron.", "r²SCAN puts the magnetic metals Cr, Fe and Co too low in energy beside many of their compounds, so one that has been made can seem unstable, most of all where that element is among its competing phases.", "In our tests r²SCAN made most magnetic metals' net moments too large, a few by over half. A weak moment can be several times too large, and even a large one may not be real."], "caution": "Some of these results are doubtful; see the notes after them.", "values": {"magnetic_order": "ferromagnetic", "kind_of_order_is_decided_in_this_method": true, "net_moment_μB_per_formula_unit": 12.27, "magnetisation_T": 1.37, "site_moments_μB": {"Fe1": 2.67, "Fe2": 2.61, "Fe3": 2.53, "Ge1": -0.11, "Ge2": -0.08}, "spin_polarisation_at_fermi_level_percent": -37, "list_of_orders": [{"order": "parallel spins", "energy_meV_per_magnetic_atom": 0}, {"order": "spins opposed in none of the Fe1–Fe2 pairs at 2.49 Å, none of the Fe2–Fe3 pairs at 2.52 Å, all of the Fe2–Fe2 pairs at 2.53 Å and none of the Fe2–Fe3 pairs at 2.60 Å", "energy_meV_per_magnetic_atom": 36}, {"order": "spins opposed in none of the Fe1–Fe2 pairs at 2.49 Å, none of the Fe2–Fe3 pairs at 2.52 Å, none of the Fe2–Fe2 pairs at 2.53 Å and all of the Fe2–Fe3 pairs at 2.60 Å", "energy_meV_per_magnetic_atom": 71}, {"order": "spins opposed in all of the Fe1–Fe2 pairs at 2.49 Å, none of the Fe2–Fe3 pairs at 2.52 Å, none of the Fe2–Fe2 pairs at 2.53 Å and all of the Fe2–Fe3 pairs at 2.60 Å", "energy_meV_per_magnetic_atom": 143}]}, "measured": ["Measured on Fe5Ge3 (B8_2, P63/mmc): saturation moment per atom 1 μB (0 K)."], "structure": {"cell": {"a": 10.78, "b": 6.905, "c": 6.425, "beta": 119.07}, "sites": [["Fe", "4c", 0.25, 0.25, 0], ["Fe", "8f", 0.0886, 0.2316, 0.1744], ["Fe", "8f", 0.1763, 0.0929, 0.5856], ["Ge", "4e", 0, 0.8925, 0.25], ["Ge", "8f", 0.1378, 0.4399, 0.548]], "relaxed_in": "r²SCAN", "starting_structure": "a guess, made by putting other elements into another crystal's structure, and relaxing or resizing it with learned potentials"}, "ground_state": {"method": "r²SCAN", "program": "dft", "energy_above_hull_meV_per_atom": 60}, "notes_on_the_results": {"notes": ["By their coarse meshes of k-points, the list's energies can be several meV off.", "The polarisation is averaged over about 0.1 eV, and is negative since it favours the minority spin.", "Learned potentials relaxed some other structures of this formula and put them higher, and DFT didn't calculate them, so one may still be lower.", "This is the lowest state found from 20 collinear starts. The list's distances and energies, per Fe, are from rougher runs with fewer k-points, on the structure relaxed from parallel spins. With the two compared states relaxed and with the full k-points, the best other state lies 20 meV per Fe higher. The list leaves out further states, from +102 up."]}}